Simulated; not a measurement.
{"film": "amorphous InGaZnO₄ of low density (5.24 g/cm³)", "atoms_in_a_cell": {"In": 24, "Ga": 24, "Zn": 24, "O": 96}, "method": "Plane-wave PAW calculations in our DFT code, on periodic amorphous cells of about 72 metal atoms, which a learned potential quenched and r²SCAN relaxed. The other methods are single points there, and the nuclei are at rest. DD-PBE0 has 1/ε∞ of exact exchange, and HISS is a double range-separated hybrid. DD-RSH-CAM has Thomas and Fermi's range here, counting the d shells, which isn't fitted to ε(q) as the published method's is. In the gaps that share is 0.307 and that range 1.26 Å⁻¹, while for ε∞ DD-PBE0's share is 1.11 over r²SCAN's ε∞ of the cell. The structures are from the one k-point (¼, ¼, ¼), and the levels and masses from a 2×2×2 mesh that includes Γ. Permittivities are by perturbation theory, with the field on a shifted 2×2×2 mesh. The middle of the smooth cutoff is at 540 eV, or 510 in the hybrids and 570 in TASK, and the ageing's trials were at 330.", "film's_making": "The film is modelled by 8 cubic, periodic and stoichiometric cells of 168 atoms, with no surface and no hydrogen of their own. A learned potential cooled each from a melt, at 10 K/ps from 1,900 to 700 K, in a swollen box that it then released, which left it less dense, with wider voids. r²SCAN relaxed the cells to zero pressure, though a cube keeps a shear stress of about 1 GPa, and aged them: it put a vacancy (neutral, and +2) or a proton at each O, or a hydride beside each metal atom, relaxed, undid that and relaxed again, and kept any form that was over 0.04 eV lower with no O–O or metal–metal bond. A wider search can still find lower ones. A sputtered or ALD film isn't made so, and its structure may differ.", "definitions": "The gap is from the highest filled level to the lowest empty one. The former is a localised tail state, so it isn't a Tauc gap. An edge's zero is the electrostatic potential within 0.5 Å of the O nuclei, less the free atom's, as a mean. It depends on the PAW datasets, so only changes between films in one method mean anything. Those aren't band offsets, since the zero moves with O's neighbours, as a core level does. The mass is the mean of three at the conduction band's minimum, with no carriers. The ions' part is harmonic and at fixed strain, and one soft mode can raise it greatly, so a film's is its cells' median. A metal atom is bonded to each O within 2.65 Å for In, 2.4 for Ga and 2.5 for Zn. The number of atoms that a state is spread over is the inverse of the sum of their shares' squares. Bragg strength is the mean of the three largest |⟨exp(ik·r)⟩|², and crystal-like atoms are counted by Steinhardt's q₆, each for the more ordered of the cations and the anions. A cell that passed 0.35 or 25% was dropped.", "known_errors": "In one cell of InGaZnO₄, Γ alone gave gaps within 0.05 eV (1.1%) of this mesh's in r²SCAN, TASK, HSE06, PBE0, DD-RSH-CAM and G₀W₀, and finer meshes raised r²SCAN's ε∞ by 0.4%. G₀W₀'s gap there, at Γ, was 21% wider from HSE06 than from r²SCAN. Before any ageing, eight cells of InGaZnO₄ that were three times as large had mean gaps at Γ 11 ± 4% narrower in r²SCAN and 7 ± 2% in HSE06 than eight of this size (with standard errors). So the gap isn't converged in size, probably since a larger cell holds a deeper tail state. In r²SCAN those cells were 1.3 ± 0.8% denser, and their mean bonds 0.1 to 0.2% longer. For ten cells drawn at random across the films, r²SCAN in VASP (at 600 eV, with its own PAW datasets) gave gaps at Γ 1.2 to 2.7% narrower than our DFT code's, and pressures of 0.8 to 1.1 GPa, which our DFT code's stiffnesses turn into 0.8 to 1.2% more volume. With harder datasets, at 750 eV and Γ alone, one of them had −0.6 GPa.", "lab_check": "Against measured films, r²SCAN's densities of InGaZnO₄, In₂O₃ and Ga₂O₃ were 2.3% off and the peaks of six bond lengths 0.9% (root mean squares), within our bars of 5 and 2%. Ten measured gaps, of eight compositions from In:Ga:Zn 1:0:1 to Ga₂O₃, were compared with the nearest of ours. On average HSE06's were 21% too narrow, which misses our bar of 15%, r²SCAN's 56%, TASK's 25% and those of G₀W₀ on r²SCAN 6%, while HISS's were 8% too wide, DD-PBE0's 9% and DD-RSH-CAM's 34%. A measured gap is an extrapolated onset, which leaves out the tail states that set these. HSE06's changes with composition were off by 18% of the measured changes (0.14 eV), within our bar of 50%. With no bar set, for InGaZnO₄ and Ga₂O₃ the root of DD-PBE0's ε∞ was 3 to 5% under the refractive index at 620 to 980 nm, and that ε∞ with the ions' part was 1 and 10% over the static permittivity. The masses and edges weren't checked.", "cell": 4, "structure_in_r²SCAN": {"cube's_side_Å": 13.4954, "positions_Å": ["In 0.106 10.633 7.181", "In 3.434 9.755 7.862", "In 4.873 11.958 4.235", "In 3.028 8.091 13.317", "In 5.978 1.627 12.434", "In 8.925 13.172 0.304", "In 5.731 11.956 7.440", "In 5.187 4.226 4.772", "In 0.568 1.316 7.725", "In 0.019 11.987 13.029", "In 1.839 2.228 4.605", "In 0.099 12.446 9.921", "In 5.815 12.494 1.153", "In 11.672 13.471 2.384", "In 0.104 6.767 10.911", "In 11.911 7.309 6.400", "In 4.480 1.893 2.466", "In 5.656 1.174 9.444", "In 4.223 5.735 1.816", "In 8.692 9.983 11.991", "In 7.320 2.935 7.154", "In 3.806 7.029 5.452", "In 2.879 0.563 12.558", "In 12.122 4.431 5.033", "Ga 12.764 10.893 3.853", "Ga 8.961 0.100 4.741", "Ga 7.811 5.427 9.901", "Ga 6.232 4.810 12.827", "Ga 9.356 8.832 6.790", "Ga 12.738 3.882 7.936", "Ga 10.453 13.096 10.955", "Ga 7.893 11.083 3.139", "Ga 7.598 2.805 3.993", "Ga 10.488 2.694 3.266", "Ga 11.077 10.524 1.085", "Ga 1.839 9.694 10.813", "Ga 0.734 5.943 0.712", "Ga 6.014 7.755 0.294", "Ga 10.124 7.806 9.663", "Ga 5.114 5.305 8.267", "Ga 1.324 7.786 8.012", "Ga 6.247 9.386 6.014", "Ga 0.659 3.650 12.391", "Ga 10.114 8.856 3.569", "Ga 10.549 10.802 8.957", "Ga 12.167 2.128 10.513", "Ga 3.611 3.807 11.005", "Ga 3.652 12.119 10.238", "Zn 6.810 8.060 8.550", "Zn 5.186 10.146 12.031", "Zn 4.845 9.256 2.993", "Zn 2.529 12.551 6.813", "Zn 2.200 9.780 4.448", "Zn 10.900 5.028 10.338", "Zn 7.056 12.469 11.203", "Zn 0.549 7.479 3.877", "Zn 8.896 2.394 10.055", "Zn 11.756 1.701 0.097", "Zn 11.648 6.358 2.625", "Zn 10.434 11.603 5.901", "Zn 1.082 0.032 1.903", "Zn 2.175 2.931 1.204", "Zn 8.507 2.796 0.827", "Zn 4.232 1.382 6.253", "Zn 0.387 9.105 1.556", "Zn 3.043 11.080 1.229", "Zn 1.885 4.638 9.020", "Zn 10.479 1.864 6.614", "Zn 5.164 6.619 11.008", "Zn 13.118 3.495 2.441", "Zn 8.817 13.475 8.052", "Zn 8.913 8.337 1.194", "O 1.830 2.274 12.954", "O 6.822 4.539 8.560", "O 2.523 6.302 0.689", "O 4.518 4.983 12.078", "O 1.979 12.582 0.424", "O 0.836 12.620 7.890", "O 5.531 9.713 7.775", "O 6.953 3.228 13.339", "O 4.386 2.129 11.059", "O 5.183 13.023 10.710", "O 7.824 12.441 1.892", "O 5.053 8.642 4.895", "O 5.427 2.056 7.595", "O 11.233 10.227 2.961", "O 8.477 9.372 2.933", "O 10.508 3.092 5.092", "O 2.303 7.831 4.335", "O 4.416 5.843 3.826", "O 6.386 11.169 5.614", "O 12.195 3.815 9.685", "O 9.976 9.560 0.038", "O 8.382 7.168 9.496", "O 9.978 12.506 9.285", "O 12.281 2.265 7.112", "O 0.669 10.960 11.304", "O 4.356 12.948 6.020", "O 10.534 7.882 7.870", "O 9.782 1.557 0.180", "O 9.913 9.556 10.236", "O 6.043 3.106 3.116", "O 3.802 4.509 9.266", "O 12.808 10.372 0.601", "O 2.115 1.487 2.654", "O 8.948 2.035 8.022", "O 12.367 10.910 8.844", "O 4.652 5.379 6.504", "O 9.651 10.542 7.349", "O 12.046 5.255 6.951", "O 0.834 6.352 9.023", "O 3.891 2.547 4.745", "O 6.941 13.372 13.028", "O 13.364 1.059 9.662", "O 13.004 0.223 0.653", "O 11.470 6.831 10.501", "O 6.964 5.801 11.476", "O 9.205 4.305 10.259", "O 0.366 3.544 4.261", "O 7.189 3.991 5.414", "O 1.631 8.045 11.597", "O 10.364 8.426 5.309", "O 9.104 12.209 11.891", "O 10.471 1.434 10.679", "O 2.134 10.628 6.275", "O 5.404 6.929 9.141", "O 9.906 13.467 6.387", "O 3.593 10.343 10.807", "O 4.517 0.969 0.349", "O 6.882 10.529 11.216", "O 10.236 7.518 2.316", "O 13.326 12.536 3.221", "O 0.025 8.473 6.916", "O 1.620 9.428 8.957", "O 2.268 13.173 10.781", "O 3.771 11.847 8.390", "O 11.865 2.084 2.116", "O 3.393 10.764 3.251", "O 7.603 8.373 6.756", "O 6.969 13.122 8.515", "O 3.771 3.717 1.737", "O 0.011 5.567 12.531", "O 1.779 4.126 10.966", "O 4.689 11.088 0.162", "O 10.622 12.278 1.073", "O 11.490 4.494 2.979", "O 6.063 10.808 2.887", "O 12.153 12.720 11.495", "O 8.815 3.167 2.659", "O 5.059 13.472 2.864", "O 0.628 4.111 0.973", "O 7.561 8.542 13.399", "O 12.546 2.762 12.203", "O 6.071 5.950 0.757", "O 8.965 11.771 4.493", "O 4.866 8.094 12.286", "O 4.642 8.036 1.530", "O 13.404 7.114 1.858", "O 12.268 11.087 5.610", "O 2.010 9.565 0.692", "O 12.505 6.560 4.533", "O 10.150 0.780 3.533", "O 2.084 1.030 6.295", "O 0.431 9.533 3.521", "O 1.030 3.460 7.818", "O 7.247 1.605 10.689", "O 7.672 1.327 5.085", "O 3.010 7.762 7.297"], "greatest_shear_stress_from_being_held_cubic_GPa": 0.6}, "network_in_r²SCAN": {"percent_of_atoms_by_their_number_of_bonds": {"In": {"4": 8, "5": 75, "6": 17}, "Ga": {"4": 92, "5": 8}, "Zn": {"3": 8, "4": 88, "5": 4}, "O": {"3": 72, "4": 28}}, "bonds'_quartiles_Å": {"In–O": [2.081, 2.123, 2.189], "Ga–O": [1.827, 1.842, 1.871], "Zn–O": [1.918, 1.974, 2.037]}, "percent_of_linked_polyhedra_that_share": {"a corner": 82, "an edge": 18, "a face": 0}, "radius_of_a_cell's_widest_void_to_the_nuclei_Å": 3.2, "Bragg_strength": 0.14, "percent_of_crystal-like_atoms": 1, "mean_Bader_charges_e": {"In": 1.93, "Ga": 1.94, "Zn": 1.32, "O": -1.3}}, "edge_states_in_HSE06": {"highest_filled": {"atoms_that_it_is_spread_over": 15, "percent_on": {"In": 3, "Ga": 1, "Zn": 11, "O": 86}}, "lowest_empty": {"atoms_that_it_is_spread_over": 137, "percent_on": {"In": 24, "Ga": 11, "Zn": 14, "O": 52}}}, "warnings_on_these_values": ["permittivities: soft_polar_mode"], "values": {"gap, in eV": {"r²SCAN": 1.56, "TASK": 2.6, "HSE06": 2.66, "HISS": 3.53, "DD-PBE0": 3.91, "DD-RSH-CAM": 4.65, "G₀W₀ on r²SCAN": 3.19}, "valence edge against a reference at the O atoms, in eV": {"r²SCAN": -10.3, "TASK": -10.8, "HSE06": -11.11, "HISS": -12.12, "DD-PBE0": -11.92, "DD-RSH-CAM": -12.71}, "conduction edge against a reference at the O atoms, in eV": {"r²SCAN": -8.74, "TASK": -8.2, "HSE06": -8.44, "HISS": -8.58, "DD-PBE0": -8.02, "DD-RSH-CAM": -8.06}, "electron's effective mass, in m₀": {"r²SCAN": 0.277, "TASK": 0.348, "HSE06": 0.306}, "optical permittivity ε∞": {"r²SCAN": 3.6, "DD-PBE0": 3.17}, "ions' part of the static permittivity": {"r²SCAN": 6.1}, "density, in g/cm³": {"r²SCAN": 5.09}, "mean In–O bond, in Å": {"r²SCAN": 2.154}, "mean Ga–O bond, in Å": {"r²SCAN": 1.857}, "mean Zn–O bond, in Å": {"r²SCAN": 1.984}, "mean number of bonds of In": {"r²SCAN": 5.08}, "mean number of bonds of Ga": {"r²SCAN": 4.08}, "mean number of bonds of Zn": {"r²SCAN": 3.96}, "mean number of bonds of O": {"r²SCAN": 3.28}}, "ageing_in_r²SCAN": {"trials": 507, "of_which_lowered_the_cell": 12, "lower_forms_taken": 8, "each_cell's_fall_in_energy_eV": [2.75], "like_trials_afterwards_at_random_sites": 24, "falls_of_over_0.04_eV_in_those": []}, "note_on_the_runs": "A run of the ageing, or of its test, holds dozens to hundreds of relaxations, of which only the longest gives the steps and atoms below. A figure in a warning there is one run's.", "run_times": ["anneals by molecular dynamics, and relaxations with a learned potential, and not DFT, 7 runs (168 atoms): 190 to 1,215 s each on one shared H100.", "r²SCAN relaxation of the atoms and the volume, in our DFT code, 2 runs (168 atoms): 9 to 14 s each on one H200.", "r²SCAN relaxations that age the cell, in our DFT code, 2 runs (169 atoms): 629 to 1,211 s each on one H200.", "permittivities by perturbation theory, in r²SCAN and then DD-PBE0, in our DFT code (168 atoms): 207 s on one H200.", "single points in r²SCAN, TASK, HSE06, HISS, DD-PBE0, DD-RSH-CAM, with the search for lower states, in our DFT code (168 atoms): 193 s on one H200.", "G₀W₀ on r²SCAN, in our DFT code (168 atoms): 50 s on one H200.", "effective masses by perturbation theory, in r²SCAN, TASK and HSE06, in our DFT code (168 atoms): 28 s on one H200.", "r²SCAN relaxations that test the cell's ageing, in our DFT code (167 atoms): 100 s on one H200."]}